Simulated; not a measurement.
{"formula": "BaMn2P2", "space_group": "I4/mmm", "property": "sound speeds, the Debye temperature, and rough estimates of the thermal conductivity", "method": {"name": "Christoffel's equation for sound, starting from the crystal as relaxed in revPBE+D3", "program": "dft", "run_in": "revPBE+D3", "by_quantity": ["Debye temperature, longitudinal speed of sound, transverse speed of sound: revPBE+D3, from the elastic constants"], "in_general": "The elastic constants, from strained cells in the ground state's own method, give the speeds and the Debye temperature. Cahill's model gives the conductivity of a glass, and Slack's formula a rough one for the crystal, with no scattering calculated and the anharmonicity guessed from Poisson's ratio. In our test on 51 measured crystals, with r²SCAN's elastic constants, Slack's was typically off by a factor of 2.6, either way. The ground state's own program gives the stresses. Our own scripts fit the elastic constants to them, and apply the published formulas."}, "structure": {"cell": {"a": 3.741, "c": 12.621}, "sites": [["Ba", "2a", 0, 0, 0], ["Mn", "4d", 0, 0.5, 0.25], ["P", "4e", 0, 0, 0.3503]], "relaxed_in": "revPBE+D3", "starting_structure": "a measured one from the Crystallography Open Database"}, "values": {"longitudinal_sound_speed_of_a_polycrystal_in_km/s": 5.34, "shear_sound_speed_of_a_polycrystal_in_km/s": 3.04, "Debye_mean_of_the_sound_speeds_in_km/s": 3.33, "highest_sound_speed_in_any_direction_in_km/s": 5.99, "lowest_sound_speed_in_any_direction_in_km/s": 2.41, "acoustic_impedance_of_a_polycrystal_in_MRayl": 31.0, "Debye_temperature_from_the_elastic_constants_in_K": 381, "least_lattice_thermal_conductivity_at_300_K_by_Cahill's_model_in_W/(m_K)": 0.84, "lattice_thermal_conductivity_at_300_K_by_Slack's_formula_in_W/(m_K)": null}, "notes_on_the_results": {"notes": ["Sound, from the elastic constants by the DFT code's revPBE+D3: in a polycrystal 5.34 km/s lengthwise and 3.04 in shear, from a bulk modulus of 94.1 GPa, a shear modulus of 53.6 GPa and a density of 5.81 g/cm³. Its acoustic impedance is 31.0 MRayl.", "The three waves' speeds in km/s are 5.08, 3.99 and 3.25 along a; 4.68, 3.25 and 3.25 along c. Over all directions they range from 2.41 to 5.99.", "Debye temperature: 381 K, from a mean speed of 3.33 km/s, which is over the single crystal's directions and weights the slowest waves most.", "Cahill's model gives 0.84 W/(m K) at 300 K for the conductivity that its lattice would have as a glass, which is roughly the least that it could have.", "In revPBE+D3 it is a metal, whose electrons carry and scatter heat, so Slack's estimate is left out."]}, "run_times": {"this_calculation": ["revPBE+D3 relaxation in a fixed cell for the elastic constants, 5 runs (5 atoms, 18×18×18 k-mesh, spin-polarised): from 50 s (1 step) to 2.5 min (5 steps) on 16 vCPUs, summing to 7.8 min."]}}